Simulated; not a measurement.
{"formula": "NdEr3S6", "space_group": "P2_1/m", "property": "point defect", "of": {"defect": "Zr on Er's site", "site": ["Er", "2e", 0.6801, 0.25, 0.0019]}, "method": {"name": "DD-RSH-CAM supercell at one k-point, with the atoms held where r²SCAN left them after a search in PBEsol, and corrected for its size", "program": "VASP 6.6.1, with our DFT code for the band gap and the permittivities, and pydefect 0.10.1 for the correction", "known_error": "Seventeen donors' levels were 0.19 eV from measured ones on average, but the six deeper than 0.1 eV were 0.4 off and the worst 1.7."}, "notes": ["Charges from +1 to −1 were calculated, in a supercell of 60 atoms whose images lie 11.0 Å apart. There, at one mean-value k-point, away from Γ, VASP relaxed twelve defect structures with PBEsol, and then, with r²SCAN, the best at each charge that the defect held. A relaxation stops, often at its first step in the second functional, once it is predicted to gain under 4 meV more in the first or 8 meV in the second, and that gain is counted. One that runs out of steps may have up to 50 meV left. The size correction (after Kumagai and Oba) uses a static permittivity of 14.3 to 16.9 by axis. Of three sites it is on the one that is lowest at a charge of +1, by 0.01 and 0.12 eV in PBEsol. Its other charges were started only there, and on another site its levels may differ.", "Only the nearest neighbours are listed, so longer bonds may be left out.", "A shallow level's depth isn't the hybrid's own, since the model takes its mass and permittivity from the study in r²SCAN.", "The remaining notes are on the crystal's structure and ground state.", "Nd and Er are calculated as trivalent, with their 4f electrons held in the core, so those moments and levels are left out. Their PAW files are pslibrary's, regenerated with an added f projector that was set by agreement with VASP.", "The gap in r²SCAN is typically 20 to 30% too narrow, by our tests."], "caution": "Some of these results are doubtful; see the notes after them.", "values": {"host_band_gap_eV": 2.11, "stable_charges": [1, 0], "further_charges_may_be_stable": true, "transition_levels": [{"charges": "+1/0", "above_valence_band_eV": 2.07, "below_conduction_band_eV": 0.04, "kind": "shallow donor"}]}, "structure": {"cell": {"a": 10.992, "b": 3.952, "c": 11.262, "beta": 108.85}, "sites": [["Nd", "2e", 0.0492, 0.25, 0.1952], ["Er", "2e", 0.1614, 0.25, 0.5868], ["Er", "2e", 0.4412, 0.25, 0.3328], ["Er", "2e", 0.6801, 0.25, 0.0019], ["S", "2e", 0.1186, 0.25, 0.9635], ["S", "2e", 0.3944, 0.25, 0.5584], ["S", "2e", 0.4777, 0.25, 0.1117], ["S", "2e", 0.7343, 0.25, 0.7719], ["S", "2e", 0.8027, 0.25, 0.2513], ["S", "2e", 0.9182, 0.25, 0.5932]], "relaxed_in": "r²SCAN", "starting_structure": "a calculated one from the Materials Project"}, "ground_state": {"method": "r²SCAN", "program": "our DFT code", "energy_above_hull_meV_per_atom": 0, "magnetic_order_without_4f_moments": "none"}, "notes_on_the_results": {"notes": ["VASP then ran DD-RSH-CAM on two of the defect's structures and on the perfect cell, with the atoms held. Those are the states that were stable in r²SCAN or might become so, with any other spin that lay lowest in PBEsol but that neither of the two could hold, and the hybrid hasn't tested any other charge. The valence-band top is the perfect cell's highest level, moved by r²SCAN's step from its k-point to the true top, and the gap of 2.1 eV is DD-RSH-CAM's by our DFT code. The 4f electrons of Nd and Er are held in the core, so any band edge, level or trapping that they would bring is left out. DD-RSH-CAM's share of exact exchange falls from 100% at short range to 16% at long range, which is the inverse of the crystal's electronic permittivity, and is half way between at 0.4 Å.", "As the Fermi level rises through the gap, the defect's charge goes from +1 to 0. (+1/0) is shallow: no deeper state of its electron was found, and a hydrogen-like model with a calculated band mass of 0.69 free-electron masses binds it by roughly 0.039 eV. No negative state was found to be stable in the gap.", "Counting from the valence-band top, the study from r²SCAN's energies, in HSE06's gap of 1.8 eV, has (+1/0) shallow, about 0.039 eV from the conduction-band bottom by a hydrogen-like model.", "At a charge of +1, it has 7 S at 2.54 to 2.81 Å, where Er had 7 S at 2.67 to 2.90 Å.", "In DD-RSH-CAM some of the charge is in a band at a charge of 0, so that state is left out.", "Where Zr has a partly filled d or f shell, its levels are less sure, since its structures and spins come from semilocal functionals, and a hybrid too can misplace such a shell. At a charge of −1 the extra electrons spread widely from each of the search's usual starting structures that settled in PBEsol, whose conduction band lies too low. So four distorted starting structures were relaxed again at a k-point where that band lies 0.64 eV higher. None gave a settled structure with those electrons localised in the gap. A DX centre isn't ruled out.", "These further numbers aren't settled. A state at a charge of 0 isn't counted, since some of the charge is in a band. If it is counted, then by DD-RSH-CAM's own states, at +1 and 0, (+1/0) lies 0.16 eV below the conduction-band bottom. The energy of so spread an electron depends on the cell. At its one k-point, the perfect crystal's lowest empty level lies 0.24 eV above the conduction-band bottom, and the electron gains up to 0.25 eV by exchange with itself."]}, "run_times": {"this_property": ["Our DFT code, r²SCAN DFPT permittivity and Born charges with their ground state (20 atoms, 48 k-points, 336-point k-mesh for the field's response in a reduced basis): 9.8 min on 16 vCPUs (AMD EPYC).", "Our DFT code, RPA@r²SCAN dielectric matrix at one q-point with its ground state (20 atoms, 2 k-points, 1,932 empty bands, 150 eV screening cutoff): 2.1 min on 16 vCPUs (Intel Xeon).", "Our DFT code, DD-RSH-CAM single point (20 atoms, 48 k-points): 4.4 min on 32 vCPUs (Intel Xeon).", "Our DFT code, r²SCAN single point (20 atoms, 24 k-points): 19 s on 4 vCPUs (Intel Xeon).", "Our DFT code, HSE06 single point (20 atoms, 48 k-points): 1.9 min on 32 vCPUs (AMD EPYC).", "Our DFT code, r²SCAN single point with band energies (20 atoms, 48 k-points, bands at 4 k-points): 24 s on 4 vCPUs (Intel Xeon).", "Our DFT code, r²SCAN DFPT Γ-point phonons, permittivity and Born charges with their ground state (20 atoms, 48 k-points, 336-point k-mesh for the field's response in a reduced basis): 34 min on 16 vCPUs (Intel Xeon).", "pydefect, finite-size charge corrections, 12 runs: 2 to 3 s each on 4 vCPUs (AMD EPYC), summing to 29 s.", "Its runs, timed or not, include those on the perfect crystal, and the semilocal search for the defect's structures."]}}